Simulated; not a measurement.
{"formula": "VFeP", "space_group": "Pnma", "property": "magnetic ground state among collinear orders", "method": {"name": "r²SCAN", "program": "dft", "known_error": "On metals of V to Ni other than oxides and halides in our tests, it told rightly whether a magnet has a net moment or is an antiferromagnet in 82 of 96, made strong magnets' net moments 14% too large on average, and gave moments to 13 of 22 that have no magnetic order."}, "notes": ["The moments are spins alone, and a site's is that within a sphere whose radius is about 0.4 of its atom's shortest bond."], "caution": "Some of these results are doubtful; see the notes after them.", "values": {"magnetic_order": "antiferromagnetic", "kind_of_order_is_decided_in_this_method": true, "net_moment_μB_per_formula_unit": 0.0, "site_moments_μB": {"V": [0.66, -0.66], "Fe": [0.23, -0.23]}, "list_of_orders": [{"order": "the ground state's order (spins opposed in all of the Fe–Fe pairs at 2.55 Å)", "energy_meV_per_magnetic_atom": -4.7}, {"order": "no moments", "energy_meV_per_magnetic_atom": 0}]}, "structure": {"cell": {"a": 5.855, "b": 3.486, "c": 6.623}, "sites": [["V", "4c", 0.0234, 0.25, 0.1761], ["Fe", "4c", 0.1428, 0.25, 0.5628], ["P", "4c", 0.2707, 0.25, 0.8782]], "relaxed_in": "r²SCAN", "starting_structure": "a calculated one from the Materials Project"}, "ground_state": {"method": "r²SCAN", "program": "dft", "energy_above_hull_meV_per_atom": 0}, "notes_on_the_results": {"notes": ["By their coarse meshes of k-points, the list's energies can be several meV off.", "Learned potentials relaxed some other structures of this formula and put them higher, and DFT didn't calculate them, so one may still be lower.", "Spins are opposed in all of the V–V pairs at 2.92 Å and in none at 3.09 Å. The spins form alternating (010) layers, 1.7 Å apart. DFT often gives a metal weak moments that the real one lacks, so this one's may not be real.", "This is the lowest state found from 19 collinear starts. The list's distances and energies, per V, are from rougher runs with fewer k-points, on the structure relaxed from parallel spins. With the two compared states relaxed and with the full k-points, this state lies 7.0 meV per V below the state without moments."]}}